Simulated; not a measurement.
{"formula": "TiFe3Rh4", "space_group": "P4/mmm", "property": "electric field gradients and quadrupole couplings", "method": {"name": "r²SCAN", "program": "dft", "known_error": "In our tests on 74 crystals, none a known magnet or with a U, 83 quadrupole couplings lay typically 10% from the measured ones, but small ones can be far off, and in four salts with nearly degenerate d orbitals Fe's Mössbauer splittings were mostly 1.6 to 3 times too large."}, "notes": ["The gradients are for atoms at rest. Vzz is the tensor's principal value of largest size. A coupling is the size of eQVzz/h, for the isotope's tabulated quadrupole moment Q (Stone, IAEA, INDC(NDS)-0833, 2021). A site's number counts its element's sites in the structure's order.", "The gradients are those of the magnetic state, whose order, uneven filling of the orbitals or slight distortion can give a site a gradient or an asymmetry that the structure's symmetry forbids. Where it makes a site's atoms differ, the largest is given. An NQR line leaves out the hyperfine field of that order, which would split it.", "The remaining notes are on the crystal's structure and ground state.", "r²SCAN puts the magnetic metals Cr, Fe and Co too low in energy beside many of their compounds, so one that has been made can seem unstable, most of all where that element is among its competing phases.", "r²SCAN can give a metal moments that are too large, or that the real one lacks, and can choose the wrong order."], "caution": "Some of these results are doubtful; see the notes after them.", "structure": {"cell": {"a": 4.203, "c": 6.19}, "sites": [["Ti", "1a", 0, 0, 0], ["Fe", "1b", 0, 0, 0.5], ["Fe", "1c", 0.5, 0.5, 0], ["Fe", "1d", 0.5, 0.5, 0.5], ["Rh", "4i", 0, 0.5, 0.252]], "relaxed_in": "r²SCAN", "starting_structure": "a calculated one from the Alexandria database"}, "values": {"sites": {"Ti": {"Vzz_1e21_V_per_m2": -0.07, "asymmetry": 0.0, "Vzz_axis": "along c", "isotope": "49Ti", "quadrupole_coupling_size_MHz": 0.408, "highest_NQR_line_MHz": 0.088}, "Fe1": {"Vzz_1e21_V_per_m2": -1.81, "asymmetry": 0.0}, "Fe2": {"Vzz_1e21_V_per_m2": 0.26, "asymmetry": 0.0}, "Fe3": {"Vzz_1e21_V_per_m2": -1.43, "asymmetry": 0.0}, "Rh": {"Vzz_1e21_V_per_m2": -3.6, "asymmetry": 0.15}}}, "ground_state": {"method": "r²SCAN", "program": "dft", "energy_above_hull_meV_per_atom": 48, "magnetic_order": "ferromagnetic"}, "notes_on_the_results": {"notes": ["At Ti, a coarser mesh of k-points changes the gradient by 16%.", "At Fe1, Fe2, Fe3 and Rh, a coarser mesh of k-points may change the gradient by up to a quarter, or by 0.04 × 10²¹ V/m² where it is small.", "The remaining notes are on the crystal's structure and ground state.", "The ground state leaves out spin–orbit coupling, which is strong on Rh, and can change or remove the moments, and with them the order and any gap."]}, "run_times": {"this_property": ["r²SCAN single point with electric field gradients, 2 runs (8 atoms, spin-polarised): 24 s (1,694 k-points) and 83 s (3,528 k-points) on 16 vCPUs (AMD EPYC)."]}}